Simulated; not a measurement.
{"formula": "Sr3YRhO6", "space_group": "R-3c", "property": "orbital make-up of the electronic states", "method": {"name": "r²SCAN, with Löwdin's projections of the states", "program": "our DFT code", "known_error": "In our tests on 61 crystals, our DFT code and VASP agreed within 0.05 eV on a centre and 1 point on a share nine times in ten, but another choice of orbitals often changes a share by 10 to 60% of itself, and typically moves a centre by 0.1 eV, or by 0.3 for an early metal's d and 0.7 for a metal's p."}, "notes": ["Our DFT code projects the states on free atoms' orbitals, made orthogonal by Löwdin's method, and our own script averages over energy, so counts and shares are approximate.", "A shell's centre is the mean energy of the middle 80% of its filled states, over all its element's atoms, and its marks are the means around their 10% and 90% points. Its count includes its share of the bonds, so a formally empty shell has one too.", "What a shell has below the lowest energy that is counted, as in the 2s bands of N, O and F, is left out, so its count can be short.", "Energies are from the valence-band top, and states are counted down to −12 eV. A shell may have gaps between its marks, so its centre is a mean and needn't be a level. Weight in a distant band can pull a mark far out, and the centre too.", "The shares of the highest filled and the lowest empty state are means over any states that are degenerate with them. Those within 0.3 eV can differ, since a flatter band nearby can outweigh that state.", "The rest of the states lies in shells that aren't named, such as most elements' outer s, or in no orbital, as between the atoms. Most metals' empty p shells aren't projected on, so their neighbours' counts and shares take in part of that weight.", "The empty d shell of Sr is projected on for the shares, and not for the counts.", "The d shells of Sr and Y are wide enough to take in part of the neighbours' states, so their weight in the filled states can be too high.", "The remaining notes are on the crystal's structure and ground state.", "In our tests on compounds of Rh, Ir, Pd, Pt or Au with oxygen or a halogen, the gap in r²SCAN was typically 30 to 50% narrower than HSE06's, which may itself be too wide."], "structure": {"cell": {"a": 9.774, "c": 11.335}, "sites": [["Sr", "18e", 0.3694, 0, 0.25], ["Y", "6a", 0, 0, 0.25], ["Rh", "6b", 0, 0, 0], ["O", "36f", 0.0225, 0.179, 0.3877]], "relaxed_in": "r²SCAN", "starting_structure": "a calculated one from the Materials Project"}, "values": {"filled_shells": {"Y 4d": {"electrons_per_atom": 1.3, "centre_eV": -3.37, "lower_mark_eV": -4.8, "upper_mark_eV": -1.5}, "Rh 4d": {"electrons_per_atom": 7.3, "centre_eV": -2.38, "lower_mark_eV": -4.8, "upper_mark_eV": -0.1}, "O 2p": {"electrons_per_atom": 5.1, "centre_eV": -2.92, "lower_mark_eV": -4.6, "upper_mark_eV": -1.3}}, "shares_within_0.3_eV_of_the_valence_band_top_percent": {"Rh 4d": 59, "O 2p": 35, "Sr 4d": 2, "Y 4d": 1, "the rest": 2}, "shares_within_0.3_eV_of_the_conduction_band_bottom_percent": {"Rh 4d": 53, "O 2p": 32, "Sr 4d": 6, "Y 4d": 1, "the rest": 8}, "shares_of_the_highest_filled_state_percent": {"Rh 4d": 57, "O 2p": 38, "Sr 4d": 2, "the rest": 2}, "shares_of_the_lowest_empty_state_percent": {"Rh 4d": 51, "O 2p": 27, "Sr 4d": 10, "Y 4d": 4, "the rest": 8}}, "ground_state": {"method": "r²SCAN", "program": "our DFT code", "energy_above_hull_meV_per_atom": 0, "magnetic_order": "none"}, "run_times": {"this_property": ["Our DFT code, r²SCAN single point with density of states, 2 runs (22 atoms, 4×4×4 k-mesh, 8×8×8 k-mesh for the density of states): 14 s each on 16 vCPUs (AMD EPYC).", "Of these, the runs added for the analysis of the shells used 3.7 vCPU-minutes.", "Of these, the runs added for the analysis of the band edges used 3.7 vCPU-minutes."]}}